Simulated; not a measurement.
{"material": "amorphous SiO₂/largely crystalline HfO₂ with an oxide layer of 50% Dy and 50% Sr", "family": "dipole layers between amorphous silica and largely crystalline hafnia", "design": {"dopant": "Dy", "codopant": "Sr", "share": 50}, "added_cations_1e14_per_cm2": {"Dy": 3.63, "Sr": 3.63}, "method": "Learned potentials made this structure. NEP89 quenched the two films, and PET-MAD relaxed them, and then, with every mass set to 25 u, melted the middle of the stack at 5000 K, held it at 3200 K for 4.5 ps, cooled it to 1400 K in 9 ps and then to 100 K, and relaxed it. r²SCAN in our DFT code at 500 eV (PAW, Γ point, dipole correction) then relaxed it for up to 12 steps, towards 0.12 eV/Å. Atoms tagged 0 stayed where the potentials put them, and those tagged 2 moved as one body. The undoped stacks' and crystalline oxides' values were calculated beforehand in our DFT code, with the same PAW files. A threshold shift is the vacuum step of a blank, which is the same stack with a layer of HfO₂, less this stack's. The learned potential is poor for open 4f shells, so it melted Y in place of Dy, and only the DFT relaxation tells the two apart. There Dy is trivalent, with its 4f electrons held in the core, so their levels are left out of the gap.", "check_against_measurements": "This method missed its check: for six elements, differences between mean shifts were 0.32 V off, where 0.25 was allowed and predicting no change gives 0.44. That supports a large change's direction, and not its size. The other quantities are unchecked. Measured with Dy alone, in other stacks: about −0.25 V from a 1 nm cap, of which an unknown share reached the interface (Van Elshocht et al., Journal of Vacuum Science and Technology B 27, 209, 2009). Measured with Sr alone, in other stacks: the most negative of five caps of unknown dose (Kirsch et al., Applied Physics Letters, 2008), whose shifts were 0.25 to 0.6 V in size (Sivasubramani et al., VLSI Symposium 2007).", "limits": "There is no silicon channel, gate metal or fixed charge, and the layer was put at the interface by hand. The potentials have no explicit long-range electrostatics. PET-MAD's energies favour large dipoles more than r²SCAN's do, so it probably exaggerates differences between layers. The slab's free faces can set its gap. The melt's height is fixed by an assumed volume for each oxide, which the added thickness mostly repeats.", "note": "This is one small glass. Its step scatters from glass to glass by 0.6 to 1.2 V, depending on the layer, so only the mean of many is a prediction. A state's shares are as our DFT code divides it among the atoms, and another division would give other shares.", "caution": "Some of these results are doubtful; see the notes after them.", "zero_of_the_shifts": "The blank only adds HfO₂ to HfO₂, which should shift nothing, yet its vacuum step lies 0.26 ± 0.05 V from that of the stack with no layer, for an unknown cause. So the zero of these shifts is unsure by about that much, and those from the blank were mostly more negative than the measured ones.", "threshold_shift_of_all_cells_V": {"mean": -0.905, "standard_error": 0.085, "cells": 127, "mean_from_the_stack_with_no_layer": -0.65}, "r2SCAN": {"vacuum_step_hafnia_less_silica_eV": 1.032, "slab_gap_eV": 2.906, "highest_filled_state_shares": {"Si": 0.0, "O": 0.95, "Hf": 0.04, "Sr": 0.01, "Dy": 0.0}, "lowest_empty_state_shares": {"Si": 0.24, "O": 0.72, "Hf": 0.0, "Sr": 0.04, "Dy": 0.0}, "threshold_shift_V": -2.428, "largest_force_left_eV_per_angstrom": 0.084, "dopants": {"Dy": {"effective_coordination_number": 5.18, "oxygen_bond_angstrom": 2.265, "share_of_its_oxygens_on_Si": 0.5, "share_of_its_oxygens_on_Hf": 0.44}, "Sr": {"effective_coordination_number": 5.45, "oxygen_bond_angstrom": 2.564, "share_of_its_oxygens_on_Si": 0.64, "share_of_its_oxygens_on_Hf": 0.36}}, "Si_O_Si_bridges": 45, "oxygens_on_one_Si": 7, "O_O_bonds": 0}, "structure_from_the_learned_potentials": {"cell_angstrom": [10.5, 10.5, 29.0], "elements": "Si O O Si O O O O O O O O O O Si O O O O Si O Si O Si O O O Si O O Si O Si Si O O O O O Si O O Si Si Si Si Si O O O O O O Si Si O O O Si Si Si Si O O O O O O Si Si O O O O Hf O O Hf Hf O O Hf O O O O O Hf Hf O O Hf Hf O O Hf O O O O O Hf O O O Hf Hf Hf O O Hf O O O Hf O O O O O O O O Hf O Hf Hf Hf Hf O O O O O O O O Hf Hf Hf Hf O O O O Sr O Dy Dy Sr O Dy O O O Dy O Sr Sr O O O", "tags": "100111110011010010000000101011011001100100010100000110010011110011111001221221222221111112221121211121212221121212221122112211212111221212221111111111111111111111", "positions_angstrom": [[5.602, 5.198, 9.849], [6.033, 1.217, 6.261], [3.886, 8.082, 8.577], [3.914, 2.777, 10.992], [0.897, 1.864, 11.793], [9.265, 4.642, 11.562], [9.977, 0.592, 9.96], [7.146, 4.821, 10.122], [4.447, 2.524, 7.988], [1.002, 2.716, 5.225], [3.075, 3.277, 12.25], [7.663, 2.478, 11.386], [8.086, 0.843, 7.947], [1.523, 7.95, 9.739], [3.244, 1.565, 8.518], [6.092, 9.52, 7.794], [9.477, 0.452, 12.812], [9.304, 9.105, 7.996], [6.905, 5.936, 5.99], [1.547, 9.244, 5.828], [5.449, 5.414, 8.24], [9.769, 4.477, 8.457], [0.288, 3.91, 7.357], [2.596, 6.413, 5.951], [6.703, 0.22, 12.339], [10.462, 9.365, 5.549], [7.901, 9.64, 10.078], [6.982, 0.121, 6.964], [1.919, 5.252, 10.77], [4.499, 4.15, 10.344], [2.14, 1.703, 5.839], [0.023, 6.941, 11.611], [6.1, 6.932, 12.492], [4.805, 9.402, 8.764], [7.857, 9.764, 5.895], [9.006, 3.295, 9.255], [2.429, 7.664, 12.358], [8.753, 5.523, 7.767], [1.642, 5.239, 5.353], [1.552, 2.956, 12.813], [5.622, 3.816, 6.089], [9.032, 7.354, 5.932], [8.516, 5.862, 6.203], [6.48, 1.872, 12.368], [4.952, 2.414, 6.437], [10.468, 0.504, 11.597], [9.152, 8.893, 6.361], [4.192, 6.049, 5.932], [2.104, 0.169, 5.287], [2.278, 7.878, 5.246], [9.487, 4.816, 5.342], [2.92, 1.987, 10.006], [0.819, 9.602, 11.563], [5.515, 5.344, 6.604], [2.284, 7.912, 8.329], [5.345, 9.494, 10.304], [2.138, 6.531, 7.506], [2.01, 1.713, 7.475], [8.89, 10.403, 9.018], [1.262, 8.068, 11.374], [0.382, 5.295, 11.24], [8.277, 3.739, 10.648], [3.814, 0.082, 8.355], [1.738, 9.137, 7.432], [10.363, 5.46, 9.569], [6.337, 2.735, 13.687], [5.373, 6.387, 10.989], [4.906, 7.568, 13.316], [6.7, 9.585, 11.209], [0.465, 4.179, 5.767], [3.65, 2.209, 5.49], [7.084, 8.118, 11.866], [7.283, 10.059, 23.709], [2.035, 3.048, 23.726], [7.578, 8.202, 19.757], [2.035, 10.052, 23.714], [4.479, 6.544, 23.775], [2.08, 8.4, 19.561], [5.908, 3.048, 22.235], [9.723, 3.051, 23.772], [7.283, 3.055, 23.703], [0.663, 10.053, 22.243], [9.724, 6.555, 23.766], [10.215, 3.246, 15.889], [1.52, 9.011, 15.112], [0.842, 1.266, 17.967], [6.126, 3.029, 20.092], [4.913, 3.213, 18.362], [7.774, 4.852, 19.521], [2.035, 6.555, 23.725], [4.479, 3.042, 23.77], [0.665, 3.054, 22.252], [2.092, 4.668, 19.609], [1.25, 4.228, 17.886], [10.048, 4.802, 21.957], [4.962, 9.832, 18.194], [2.071, 8.3, 21.763], [5.784, 1.296, 18.136], [6.094, 9.995, 20.079], [3.234, 10.337, 19.115], [7.32, 8.302, 21.758], [0.365, 7.806, 16.12], [10.046, 8.304, 21.951], [1.381, 6.543, 20.047], [2.074, 4.805, 21.77], [8.578, 8.303, 23.34], [3.327, 1.295, 23.348], [7.412, 1.364, 19.54], [3.836, 5.149, 18.77], [7.321, 4.81, 21.754], [1.977, 1.337, 19.644], [4.478, 10.045, 23.773], [8.732, 6.652, 19.75], [9.724, 10.053, 23.766], [8.574, 1.303, 23.337], [7.318, 1.303, 21.751], [0.774, 8.501, 18.063], [4.685, 9.341, 16.297], [10.047, 1.306, 21.953], [4.792, 1.296, 21.951], [0.848, 10.07, 20.123], [6.148, 6.558, 20.061], [4.797, 4.799, 21.96], [3.327, 8.294, 23.348], [8.639, 3.024, 19.745], [5.196, 6.507, 18.171], [8.575, 4.802, 23.34], [10.006, 10.247, 18.222], [5.909, 10.048, 22.24], [0.843, 3.051, 20.16], [8.719, 1.359, 17.888], [9.306, 6.945, 15.26], [2.071, 1.307, 21.763], [4.795, 8.296, 21.958], [1.868, 6.456, 15.99], [7.285, 6.554, 23.719], [3.327, 2.795, 19.492], [0.666, 6.553, 22.248], [5.914, 6.549, 22.245], [3.33, 4.796, 23.353], [9.942, 3.159, 17.864], [6.526, 8.266, 18.013], [8.62, 9.959, 19.621], [3.846, 7.951, 18.691], [5.144, 1.874, 11.408], [0.161, 0.697, 14.949], [0.792, 4.44, 12.788], [2.062, 4.203, 15.838], [3.362, 5.751, 12.206], [8.694, 7.181, 9.967], [8.884, 4.777, 17.859], [5.396, 4.518, 15.022], [1.735, 2.484, 14.306], [9.455, 9.481, 16.469], [3.567, 5.137, 14.252], [3.482, 7.84, 15.112], [5.27, 6.498, 16.147], [7.266, 8.272, 15.663], [9.122, 4.811, 14.293], [6.831, 5.772, 13.31], [4.159, 3.458, 16.484], [6.296, 4.71, 18.029]]}, "structure_after_r2SCAN": {"cell_angstrom": [10.5, 10.5, 29.0], "elements": "Si O O Si O O O O O O O O O O Si O O O O Si O Si O Si O O O Si O O Si O Si Si O O O O O Si O O Si Si Si Si Si O O O O O O Si Si O O O Si Si Si Si O O O O O O Si Si O O O O Hf O O Hf Hf O O Hf O O O O O Hf Hf O O Hf Hf O O Hf O O O O O Hf O O O Hf Hf Hf O O Hf O O O Hf O O O O O O O O Hf O Hf Hf Hf Hf O O O O O O O O Hf Hf Hf Hf O O O O Sr O Dy Dy Sr O Dy O O O Dy O Sr Sr O O O", "tags": "100111110011010010000000101011011001100100010100000110010011110011111001221221222221111112221121211121212221121212221122112211212111221212221111111111111111111111", "positions_angstrom": [[5.607, 5.176, 9.828], [6.033, 1.217, 6.261], [3.886, 8.082, 8.577], [3.936, 2.729, 11.006], [0.911, 1.835, 11.603], [9.217, 4.6, 11.548], [10.062, 0.549, 9.83], [7.145, 4.802, 10.084], [4.447, 2.524, 7.988], [1.002, 2.716, 5.225], [3.068, 3.221, 12.239], [7.614, 2.433, 11.31], [8.086, 0.843, 7.947], [1.518, 7.904, 9.732], [3.244, 1.565, 8.518], [6.092, 9.52, 7.794], [9.397, 0.489, 12.582], [9.304, 9.105, 7.996], [6.905, 5.936, 5.99], [1.547, 9.244, 5.828], [5.449, 5.414, 8.24], [9.769, 4.477, 8.457], [0.288, 3.91, 7.357], [2.596, 6.413, 5.951], [6.697, 0.161, 12.353], [10.462, 9.365, 5.549], [7.921, 9.647, 10.079], [6.982, 0.121, 6.964], [1.866, 5.132, 10.748], [4.533, 4.116, 10.374], [2.14, 1.703, 5.839], [0.031, 6.89, 11.618], [6.014, 6.902, 12.351], [4.805, 9.402, 8.764], [7.857, 9.764, 5.895], [8.998, 3.276, 9.222], [2.438, 7.587, 12.324], [8.753, 5.523, 7.767], [1.642, 5.239, 5.353], [1.511, 2.859, 12.71], [5.622, 3.816, 6.089], [9.032, 7.354, 5.932], [8.516, 5.862, 6.203], [6.499, 1.813, 12.367], [4.952, 2.414, 6.437], [10.487, 0.482, 11.468], [9.152, 8.893, 6.361], [4.192, 6.049, 5.932], [2.104, 0.169, 5.287], [2.278, 7.878, 5.246], [9.487, 4.816, 5.342], [2.94, 1.975, 10.001], [0.815, 9.562, 11.524], [5.515, 5.344, 6.604], [2.284, 7.912, 8.329], [5.365, 9.486, 10.29], [2.138, 6.531, 7.506], [2.01, 1.713, 7.475], [8.892, 10.392, 8.998], [1.252, 8.024, 11.375], [0.346, 5.229, 11.279], [8.252, 3.704, 10.615], [3.814, 0.082, 8.355], [1.738, 9.137, 7.432], [10.335, 5.44, 9.585], [6.404, 2.672, 13.689], [5.33, 6.46, 10.805], [4.904, 7.631, 13.192], [6.716, 9.553, 11.204], [0.465, 4.179, 5.767], [3.65, 2.209, 5.49], [7.095, 8.056, 11.802], [6.834, 9.798, 23.286], [1.586, 2.787, 23.304], [7.151, 7.942, 19.351], [1.587, 9.792, 23.292], [4.03, 6.284, 23.353], [1.618, 8.144, 19.152], [5.459, 2.787, 21.812], [9.274, 2.791, 23.35], [6.834, 2.794, 23.28], [0.214, 9.792, 21.82], [9.276, 6.294, 23.344], [9.927, 2.928, 15.576], [1.137, 8.839, 14.708], [0.433, 0.991, 17.543], [5.705, 2.828, 19.655], [4.463, 2.951, 17.985], [7.297, 4.578, 19.052], [1.586, 6.294, 23.302], [4.03, 2.782, 23.348], [0.216, 2.794, 21.829], [1.662, 4.43, 19.222], [0.786, 4.085, 17.513], [9.599, 4.542, 21.534], [4.515, 9.61, 17.818], [1.623, 8.04, 21.34], [5.358, 1.062, 17.743], [5.654, 9.77, 19.673], [2.781, 10.085, 18.72], [6.871, 8.041, 21.335], [-0.053, 7.646, 15.688], [9.597, 8.043, 21.528], [0.93, 6.295, 19.634], [1.626, 4.544, 21.347], [8.129, 8.042, 22.917], [2.878, 1.035, 22.925], [6.976, 1.106, 19.14], [3.391, 4.906, 18.364], [6.872, 4.55, 21.331], [1.544, 1.073, 19.245], [4.029, 9.784, 23.35], [8.267, 6.37, 19.225], [9.276, 9.792, 23.343], [8.126, 1.042, 22.914], [6.869, 1.043, 21.328], [0.328, 8.25, 17.651], [4.251, 9.206, 15.924], [9.598, 1.045, 21.53], [4.343, 1.035, 21.529], [0.39, 9.818, 19.7], [5.713, 6.282, 19.642], [4.348, 4.538, 21.538], [2.878, 8.034, 22.926], [8.205, 2.802, 19.353], [4.736, 6.301, 17.823], [8.126, 4.542, 22.917], [9.576, 9.99, 17.853], [5.46, 9.788, 21.818], [0.376, 2.789, 19.698], [8.305, 1.108, 17.537], [8.881, 6.763, 14.876], [1.622, 1.047, 21.34], [4.346, 8.036, 21.535], [1.456, 6.307, 15.624], [6.836, 6.293, 23.296], [2.873, 2.546, 19.093], [0.217, 6.293, 21.826], [5.465, 6.288, 21.823], [2.881, 4.535, 22.93], [9.558, 2.892, 17.555], [6.056, 8.068, 17.654], [8.173, 9.69, 19.23], [3.374, 7.718, 18.266], [5.146, 1.813, 11.425], [-0.036, 0.587, 14.792], [0.73, 4.324, 12.764], [1.717, 4.098, 15.543], [3.392, 5.66, 12.072], [8.702, 7.164, 10.019], [8.366, 4.418, 17.332], [5.143, 4.385, 14.967], [1.634, 2.278, 14.156], [9.047, 9.292, 16.075], [3.364, 5.146, 14.085], [3.106, 7.686, 14.759], [4.919, 6.39, 15.837], [6.826, 8.144, 15.325], [8.688, 4.504, 14.271], [6.537, 5.57, 13.042], [3.733, 3.233, 16.117], [5.811, 4.459, 17.51]]}, "notes_on_the_results": {"known_limit": "Where our DFT code holds a lanthanide's 4f shell in the core, it uses pslibrary's PAW files with an added f projector. That projector was set by agreement with VASP, so a repeat in VASP isn't wholly independent. "}, "run_times": ["melt and quench of 2 cells with the learned potential PET-MAD, 64 runs (162 atoms): 2,756 to 5,917 s each on 4 vCPUs (AMD EPYC, Intel Xeon).", "r²SCAN relaxation in our DFT code, 128 runs (162 atoms): 117 to 657 s each on 16 vCPUs (AMD EPYC, Intel Xeon).", "HSE06 single point in our DFT code, 3 runs (162 atoms): 577 to 1,061 s each on 16 vCPUs (AMD EPYC, Intel Xeon)."]}